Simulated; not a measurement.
{"property": "energy of a planar fault", "host": "C", "host_structure": "diamond-cubic", "fault": "inclusion of four hexagonally stacked layers on (1 1 1)", "series": ["The inclusion of four hexagonally stacked layers on (1 1 1) in diamond-cubic crystals", "Planar faults in diamond-cubic C"], "definition": "The energy is the excess over the perfect crystal, for each unit of the fault's area. The energy is the whole inclusion's, with both its faces.", "method": "r²SCAN, with plane waves and PAW, in a periodic cell of 50 atoms with no vacuum, and one fault in its 51 Å. The stacking defines the structure, so none was searched for. The atoms and the cell relaxed along the normal, keeping the threefold symmetry. The plane waves faded out smoothly about a cutoff of 390 eV, with Gaussian smearing of 0.01 eV, and energies are taken to zero width. It was relaxed on 11×11×1 k-points, and its energy is on 18×18×1. The DFT code's search for lower electronic states ran on each final structure, and included magnetic ones. HSE06, PBEsol and LDA repeated it as single points on r²SCAN's structures, at 390, 390 and 390 eV. The structures were scaled by 0.998 for PBEsol and 0.992 for LDA, which brings the pure host to that functional's own volume. HSE06 took the coarser mesh, and its energies add r²SCAN's change from that to the finer one. TASK gave band edges alone. There is no spin–orbit coupling, and no vibration or temperature. Neighbours are listed out to 1.88 Å, or to 1.22 times the nearest one's distance if that is more.", "known_errors": "Against measured intrinsic, I2 and single Shockley faults in 20 semiconductors, the median error was 10% (6 mJ/m²) in r²SCAN, 11% in HSE06, 18% in PBEsol and 29% in LDA. r²SCAN missed by a factor of 1.7 to 4.6 in ZnO, where it was low, and in GaN, InN, BeO, ZnS and ZnSe, where it was high. Other stackings' energies weren't checked. Cells half as long again moved 14 faults' energies by 1.2 mJ/m² (0.5%) on average, and at most by 9 (2.5%).", "fault_energy_mJ_per_m2": {"r2SCAN": 637, "HSE06": 671, "PBEsol": 548, "LDA": 587}, "agreement": "The methods agree on the sign. They span 123, or 20% of their mean size.", "band_edges": {"about": "These are one-electron levels of the repeated cell, with no exciton. Each shift is from the perfect crystal's edge, aligned by the atoms' potentials midway between faults, and a narrowing over the gap means that the bands overlap. r²SCAN looked for the edges at the crystal's valleys and along lines of the plane's zone, and the other functionals took its best k-points, which are in the cell's first two reciprocal vectors. A share is a level's within 6 Å of a fault's middle, where 24% of the atoms lie. A level that the fault binds weakly or repels depends on the faults' spacing. A shift away from the gap comes from the repetition, and a lone fault has none. Against 12 measured falls of an exciton's energy at stacking faults, HSE06's narrowing had a median error of 23% (0.03 eV). It was within 15% for six of seven faults in 4H-SiC and 78% too large for the (4,1) fault, and 31 to 52% too small in GaN, ZnO and GaAs. Other boundaries' levels weren't checked. Cells half as long again moved five narrowings by 0.02 eV (14%) on average, and more than doubled 3C-SiC's, which is polar.", "HSE06": {"perfect_gap_eV": 5.296, "narrowing_eV": 0.075, "last_filled_level": {"shift_eV": 0.114, "share_near_a_fault": 0.78, "k_in_the_plane": [0.0, 0.0]}, "first_empty_level": {"shift_eV": 0.038, "share_near_a_fault": 0.02, "k_in_the_plane": [0.365, 0.0]}}, "r2SCAN": {"perfect_gap_eV": 4.358, "narrowing_eV": 0.075, "last_filled_level": {"shift_eV": 0.113, "share_near_a_fault": 0.77, "k_in_the_plane": [0.0, 0.0]}, "first_empty_level": {"shift_eV": 0.038, "share_near_a_fault": 0.02, "k_in_the_plane": [0.365, 0.0]}}, "TASK": {"perfect_gap_eV": 4.326, "narrowing_eV": 0.078, "last_filled_level": {"shift_eV": 0.118, "share_near_a_fault": 0.76, "k_in_the_plane": [0.0, 0.0]}, "first_empty_level": {"shift_eV": 0.04, "share_near_a_fault": 0.02, "k_in_the_plane": [0.365, 0.0]}}, "agreement_on_the_narrowing": "The methods agree on the sign. They span 0.003, or 4% of their mean size."}, "at_the_fault_r2SCAN": {"energy_for_each_cell_of_the_plane_meV": 218.3, "area_of_that_cell_ang2": 5.49, "on_the_coarser_mesh_mJ_per_m2": 637, "expansion_along_the_normal_ang": 0.114, "before_relaxing_mJ_per_m2": 746, "layers_by_cubic_or_hexagonal_stacking": "ccccccccccchhhhcccccccccc", "nearest_inequivalent_atoms": [{"element": "C", "height_ang": -4.43, "stacking": "cubic", "neighbours_ang": "4 C at 1.542", "bader_charge_e": 0.01}, {"element": "C", "height_ang": -3.91, "stacking": "hexagonal", "neighbours_ang": "3 C at 1.543, 1 C at 1.563", "bader_charge_e": -0.01}, {"element": "C", "height_ang": -2.34, "stacking": "hexagonal", "neighbours_ang": "3 C at 1.544, 1 C at 1.563", "bader_charge_e": 0.0}, {"element": "C", "height_ang": -1.82, "stacking": "hexagonal", "neighbours_ang": "3 C at 1.544, 1 C at 1.561", "bader_charge_e": 0.0}, {"element": "C", "height_ang": -0.26, "stacking": "hexagonal", "neighbours_ang": "3 C at 1.544, 1 C at 1.561", "bader_charge_e": 0.0}]}, "perfect_crystal_r2SCAN": {"space_group": "Fd-3m (227)", "unstrained_cell_to_which_the_indices_refer": {"a_ang": 3.56, "b_ang": 3.56, "c_ang": 3.56, "alpha": 90.0, "beta": 90.0, "gamma": 90.0}, "bulk_modulus_at_fixed_shape_and_sites_GPa": 452, "unstrained_gap_eV": 4.36, "atoms": [{"element": "C", "neighbours_ang": "4 C at 1.541", "bader_charge_e": 0.0}]}, "structure_r2SCAN": {"space_group": "P-3m1 (164)", "cell_ang": [[2.517, 0.0, 0.0], [1.259, 2.18, 0.0], [0.0, 0.0, 51.495]], "atoms_ang": ["C 0.000 0.000 -0.055", "C 0.000 0.000 1.487", "C 2.517 1.453 2.001", "C 2.517 1.453 3.542", "C 1.259 0.727 4.056", "C 1.259 0.727 5.597", "C 0.000 0.000 6.111", "C 0.000 0.000 7.652", "C 2.517 1.453 8.166", "C 2.517 1.453 9.708", "C 1.259 0.727 10.222", "C 1.259 0.727 11.763", "C 0.000 0.000 12.277", "C 0.000 0.000 13.818", "C 2.517 1.453 14.332", "C 2.517 1.453 15.873", "C 1.259 0.727 16.387", "C 1.259 0.727 17.929", "C 0.000 0.000 18.443", "C 0.000 0.000 19.984", "C 2.517 1.453 20.498", "C 2.517 1.453 22.038", "C 1.259 0.727 22.556", "C 1.259 0.727 24.119", "C 2.517 1.453 24.641", "C 2.517 1.453 26.202", "C 1.259 0.727 26.725", "C 1.259 0.727 28.286", "C 2.517 1.453 28.809", "C 2.517 1.453 30.372", "C 1.259 0.727 30.890", "C 1.259 0.727 32.430", "C 0.000 0.000 32.944", "C 0.000 0.000 34.485", "C 2.517 1.453 34.999", "C 2.517 1.453 36.540", "C 1.259 0.727 37.054", "C 1.259 0.727 38.595", "C 0.000 0.000 39.109", "C 0.000 0.000 40.651", "C 2.517 1.453 41.164", "C 2.517 1.453 42.706", "C 1.259 0.727 43.220", "C 1.259 0.727 44.761", "C 0.000 0.000 45.275", "C 0.000 0.000 46.816", "C 2.517 1.453 47.330", "C 2.517 1.453 48.872", "C 1.259 0.727 49.385", "C 1.259 0.727 50.927"]}, "run_times": ["r²SCAN relaxation of the perfect crystal, in the DFT code (2 atoms): 6 s on 8 vCPUs (AMD EPYC).", "r²SCAN relaxation of a fault, with single points of it and of the perfect crystal, in the DFT code (50 atoms): 425 s on 16 vCPUs (Intel Xeon).", "HSE06 single points on r²SCAN's structures, in the DFT code (50 atoms): 232 s on 16 vCPUs (AMD EPYC).", "PBEsol search for the perfect crystal's volume, in the DFT code (2 atoms): 3 s on 8 vCPUs (AMD EPYC).", "PBEsol single points on r²SCAN's structures, in the DFT code (50 atoms): 49 s on 16 vCPUs (AMD EPYC).", "LDA search for the perfect crystal's volume, in the DFT code (2 atoms): 3 s on 8 vCPUs (AMD EPYC).", "LDA single points on r²SCAN's structures, in the DFT code (50 atoms): 45 s on 16 vCPUs (AMD EPYC).", "TASK single points on r²SCAN's structures, in the DFT code (50 atoms): 108 s on 16 vCPUs (AMD EPYC)."]}